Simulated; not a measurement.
{"material": "amorphous Hf₇₄Al₂₆ oxynitride with 34% N", "family": "amorphous high-κ oxides", "design": {"base": "Hf", "second": "Al", "second_percent": 26, "third": null, "third_percent": 0, "fourth": null, "fourth_percent": 0, "nitrogen": 34}, "nominal_atomic_percent": {"Al": 10.01, "Hf": 28.48, "N": 20.91, "O": 40.6}, "method": "One cell of this glass, which learned potentials quenched from the melt and DFT then relaxed. One cell's values scatter about the glass's. Springs kept the hot anions from pairing. So fast a quench leaves more disorder than a real glass has, and the composition may really crystallise or unmix. VASP then calculated the cells in r²SCAN+rVV10 at one k-point, without spin. A cell counts as relaxed if no force is over 0.15 eV/Å. A learned potential proposes how the ions follow a strain or a field, and directions in which it slides are pinned. That can leave one cell's modulus a fifth too high. The moduli are Voigt's averages, an upper bound. Neighbours are counted within 1.32 times the cation's usual distance to its three nearest anions, and their means are over the cations. The mean bond length averages each kind of bond's median. The formation energy is from the elements' crystals and molecules, whose runs had their own cutoff and k-meshes, with no correction. The electrons' responses are plain r²SCAN's. The spectrum is of independent electrons on a finer mesh, with the empty bands raised by HSE06's shift. Tauc's line is fitted where α is 30,000 to 200,000 per cm, and no gap is given where it ends well below the cells' lowest transitions. The index is at 633 nm, from ε∞ in a finite field, with that spectrum's dispersion.", "check_against_measurements": {"summary": "Against measurements on dense films and bulk glasses of oxides and oxynitrides, this method's mean error, and its root-mean-square error in a change, were: density 1% low and 5% (45 cases); Young's modulus 18% low and 21% (29 cases); index 1% high and 3% (34 cases); dielectric constant κ 3% low and 37% (76 cases); Tauc gap 13% low and 23% (31 cases, and 1 with no value). Over amorphous materials of all sorts, they were 1% high and 2% for 50 bond lengths, and 1% high and 13% for 53 coordination numbers. No formation energy or thermal conductivity was compared.", "properties": {"density": {"bar": "met", "least_change_taken_as_resolved": "12%"}, "Young's modulus": {"bar": "missed, with an error in a change of 21% (23% among films), against a bar of 11% and 64% for predicting no change", "least_change_taken_as_resolved": "26%"}, "refractive index": {"bar": "missed, with an error in a change of 4.1% among films, against a bar of 3.5% and 19% for predicting no change", "least_change_taken_as_resolved": "7%"}, "dielectric constant κ": {"bar": "missed, with an error in a change of 37% (45% among films), against a bar of 15% and 90% for predicting no change", "least_change_taken_as_resolved": "57%"}, "Tauc gap": {"bar": "missed, with an error in a change of 23%, against a bar of 9% and 39% for predicting no change", "least_change_taken_as_resolved": "26%"}, "mean bond length": {"bar": "missed, with an error in a change of 2.7% among films, against a bar of 2% and 22% for predicting no change", "least_change_taken_as_resolved": "4%"}, "mean coordination number": {"bar": "missed, with an error in a change of 13% (15% among films), against a bar of 10% and 69% for predicting no change", "least_change_taken_as_resolved": "17%"}}}, "atoms_in_the_cell": {"Al": 10, "Hf": 30, "N": 22, "O": 42}, "density_g_per_cm3": 8.48, "youngs_modulus_gpa": 161.057, "mean_coordination": 5.55, "mean_bond_length_angstrom": 2.072, "formation_energy_ev_per_atom": -2.871, "static_dielectric_constant": 20.037, "refractive_index": 2.243, "tauc_gap_ev": 3.791, "bulk_modulus_gpa": 141.422, "shear_modulus_gpa": 61.463, "electronic_dielectric_constant": 4.801, "hse06_gap_between_levels_at_gamma_ev": 3.899, "failures": [], "structure_from_the_learned_potential": {"cubic_cell_side_angstrom": 10.909, "positions_angstrom": {"Al": [[6.919, 3.403, 6.752], [1.17, 8.634, 7.136], [1.524, 0.545, 6.045], [7.536, 3.074, 4.121], [3.208, 2.847, 0.196], [1.721, 4.501, 1.917], [4.763, 1.916, 4.923], [6.02, 3.655, 10.577], [0.94, 2.258, 8.42], [9.51, 7.571, 8.232]], "Hf": [[9.874, 1.498, 4.815], [5.494, 9.133, 8.972], [1.482, 4.329, 4.992], [9.73, 10.645, 8.043], [0.34, 1.566, 0.297], [9.014, 5.73, 5.375], [6.119, 6.802, 5.027], [3.948, 2.932, 7.935], [5.295, 0.712, 0.281], [9.094, 7.534, 2.725], [1.708, 1.807, 3.365], [3.59, 9.561, 4.678], [6.71, 5.985, 8.402], [2.252, 0.057, 9.401], [4.56, 3.906, 2.657], [8.949, 2.669, 9.248], [3.755, 6.354, 7.246], [6.864, 0.383, 6.422], [9.199, 9.214, 5.301], [9.639, 4.401, 2.238], [8.32, 1.598, 1.233], [6.439, 9.928, 3.004], [3.134, 9.227, 1.065], [8.243, 9.16, 0.035], [3.795, 6.127, 10.509], [0.372, 6.952, 0.05], [0.855, 5.367, 8.005], [10.843, 9.925, 1.889], [3.653, 6.882, 3.202], [6.428, 6.225, 1.377]], "N": [[5.869, 5.513, 10.328], [7.299, 8.41, 1.821], [1.927, 2.143, 9.975], [10.519, 0.03, 6.097], [1.527, 10.584, 0.603], [2.683, 8.742, 3.044], [9.387, 10.888, 0.754], [5.412, 2.247, 6.658], [10.545, 1.196, 9.228], [9.682, 3.001, 0.416], [2.565, 5.222, 3.411], [10.634, 6.512, 9.156], [3.351, 4.586, 0.914], [4.011, 10.216, 10.096], [5.484, 5.805, 3.263], [8.116, 2.349, 5.702], [4.671, 2.563, 9.85], [0.807, 2.307, 5.215], [2.341, 1.381, 7.521], [10.045, 8.224, 0.942], [8.074, 7.464, 4.731], [10.183, 9.047, 3.582]], "O": [[3.86, 7.06, 5.289], [4.515, 7.336, 1.215], [8.432, 5.865, 1.444], [2.57, 5.285, 9.09], [0.442, 3.724, 3.19], [5.384, 8.577, 4.114], [10.9, 0.852, 2.962], [7.219, 2.254, 10.543], [2.253, 7.567, 0.1], [5.87, 2.799, 3.856], [5.473, 10.207, 7.364], [6.237, 4.019, 1.442], [10.723, 3.618, 8.289], [8.279, 4.607, 3.838], [4.215, 2.04, 1.509], [8.097, 9.788, 6.979], [10.157, 6.041, 3.578], [4.98, 4.808, 7.808], [4.746, 10.194, 1.794], [1.724, 2.67, 1.494], [7.539, 3.951, 8.371], [2.619, 4.439, 6.682], [2.258, 9.62, 6.203], [8.493, 6.416, 7.423], [9.33, 9.035, 9.21], [7.047, 7.803, 9.506], [5.17, 0.19, 4.718], [5.747, 7.189, 7.017], [6.677, 10.321, 10.278], [0.969, 9.699, 8.515], [0.364, 5.298, 1.124], [4.17, 7.514, 8.914], [6.969, 5.022, 5.924], [3.396, 2.84, 4.187], [0.016, 5.244, 6.045], [10.366, 8.254, 6.781], [6.667, 0.722, 1.898], [1.845, 7.046, 7.212], [8.781, 2.393, 3.026], [7.808, 10.618, 4.525], [2.504, 0.362, 4.46], [8.149, 1.133, 8.118]]}}, "structure_relaxed_by_dft": {"cubic_cell_side_angstrom": 10.895, "positions_angstrom": {"Al": [[6.9, 3.407, 6.751], [1.159, 8.62, 7.131], [1.498, 0.552, 6.019], [7.519, 3.087, 4.122], [3.214, 2.849, 0.194], [1.73, 4.515, 1.906], [4.736, 1.913, 4.929], [6.023, 3.647, 10.574], [0.934, 2.252, 8.408], [9.474, 7.555, 8.233]], "Hf": [[9.841, 1.486, 4.792], [5.514, 9.114, 8.946], [1.514, 4.305, 4.983], [9.735, 10.622, 8.058], [0.368, 1.576, 0.297], [9.017, 5.713, 5.38], [6.113, 6.795, 5.013], [3.928, 2.928, 7.936], [5.308, 0.724, 0.265], [9.084, 7.518, 2.74], [1.701, 1.82, 3.328], [3.565, 9.576, 4.668], [6.694, 5.973, 8.384], [2.274, 0.057, 9.374], [4.565, 3.9, 2.659], [8.943, 2.666, 9.23], [3.744, 6.341, 7.236], [6.87, 0.398, 6.443], [9.163, 9.208, 5.326], [9.64, 4.387, 2.235], [8.317, 1.589, 1.239], [6.417, 9.915, 3.0], [3.153, 9.215, 1.052], [8.243, 9.145, 0.043], [3.793, 6.12, 10.493], [0.369, 6.949, 0.042], [0.843, 5.347, 7.991], [10.858, 9.894, 1.885], [3.65, 6.883, 3.198], [6.431, 6.238, 1.367]], "N": [[5.864, 5.499, 10.315], [7.274, 8.37, 1.822], [1.947, 2.166, 9.939], [10.488, 0.026, 6.097], [1.557, 10.599, 0.586], [2.65, 8.737, 3.018], [9.38, 10.856, 0.754], [5.402, 2.24, 6.663], [10.531, 1.202, 9.231], [9.674, 2.99, 0.43], [2.585, 5.206, 3.4], [10.603, 6.485, 9.145], [3.367, 4.586, 0.914], [4.03, 10.202, 10.072], [5.484, 5.798, 3.241], [8.11, 2.367, 5.705], [4.674, 2.558, 9.844], [0.787, 2.291, 5.193], [2.323, 1.385, 7.491], [10.035, 8.213, 0.965], [8.068, 7.456, 4.733], [10.114, 9.086, 3.581]], "O": [[3.845, 7.019, 5.275], [4.513, 7.336, 1.201], [8.434, 5.849, 1.449], [2.568, 5.275, 9.079], [0.474, 3.721, 3.177], [5.342, 8.551, 4.089], [10.884, 0.883, 2.893], [7.202, 2.227, 10.536], [2.25, 7.555, 0.102], [5.852, 2.797, 3.876], [5.448, 10.193, 7.338], [6.247, 4.004, 1.449], [10.691, 3.603, 8.265], [8.286, 4.608, 3.838], [4.213, 2.024, 1.505], [8.075, 9.768, 7.024], [10.165, 6.041, 3.599], [4.972, 4.796, 7.798], [4.76, 10.172, 1.787], [1.743, 2.694, 1.467], [7.533, 3.954, 8.366], [2.627, 4.422, 6.69], [2.234, 9.61, 6.188], [8.478, 6.397, 7.404], [9.339, 9.012, 9.222], [7.064, 7.78, 9.485], [5.128, 0.191, 4.687], [5.732, 7.182, 7.005], [6.677, 10.297, 10.256], [0.965, 9.698, 8.502], [0.365, 5.305, 1.124], [4.186, 7.498, 8.911], [6.948, 5.021, 5.91], [3.366, 2.846, 4.205], [0.039, 5.229, 6.04], [10.34, 8.244, 6.793], [6.669, 0.714, 1.904], [1.841, 7.039, 7.212], [8.757, 2.393, 3.031], [7.767, 10.613, 4.57], [2.469, 0.36, 4.431], [8.144, 1.139, 8.104]]}}, "run_times": ["melt and quench on the learned potential PET-MAD-S 1.6 (with VASP's single points, to correct its pressure), 6 runs (96 to 104 atoms): 4,145 to 5,293 s each on 4 vCPUs (Intel Xeon).", "r²SCAN+rVV10 relaxation in VASP, 6 runs (96 to 104 atoms): 239 to 646 s each on 16 vCPUs (AMD EPYC, Intel Xeon).", "r²SCAN response to a field in VASP, 4 runs (96 to 104 atoms): 720 to 953 s each on 16 vCPUs (Intel Xeon).", "r²SCAN+rVV10 force constants in VASP, 4 runs (96 to 104 atoms): 452 to 934 s each on 16 vCPUs (Intel Xeon).", "r²SCAN+rVV10 elastic constants in VASP, 6 runs (96 to 104 atoms): 806 to 1,087 s each on 16 vCPUs (AMD EPYC, Intel Xeon).", "HSE06 levels in VASP, 4 runs (96 to 104 atoms): 183 to 299 s each on 16 vCPUs (AMD EPYC, Intel Xeon).", "r²SCAN optical spectrum in VASP, 4 runs (96 to 104 atoms): 418 to 773 s each on 16 vCPUs (AMD EPYC, Intel Xeon)."]}